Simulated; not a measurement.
{"formula": "Cu3Cr4(PO4)6", "space_group": "P-1", "property": "band gap and magnetic moments under pressure", "method": {"name": "r²SCAN+U (U = 1 eV on Cr), from cells of slightly less and more volume with the shape and atoms relaxed, at 0 K", "program": "dft", "known_error": "In our tests of r²SCAN on nine mostly stiff crystals without moments, the gap's dE/d ln V was on average 1.0 eV from the measured one and its dE/dP 7 meV per GPa, though a soft crystal's error per GPa can be many times that, and those tests say nothing of a magnet's slopes."}, "notes": ["The remaining notes are on the crystal's structure and ground state.", "r²SCAN binds monovalent Cu in oxides too weakly against divalent Cu and the metal, by about 0.1 eV for each Cu atom in our test against measurement. So it makes Cu₂O unstable against CuO and Cu, though the real one is stable.", "r²SCAN+U can choose the wrong magnetic order, or give one to a crystal that really has none."], "caution": "Some of these results are doubtful; see the notes after them.", "structure": {"cell": {"a": 6.23, "b": 7.824, "c": 9.296, "alpha": 106.66, "beta": 107.17, "gamma": 100.71}, "sites": [["Cu", "1a", 0, 0, 0], ["Cu", "2i", 0.288, 0.8182, 0.3008], ["Cr", "2i", 0.0476, 0.7098, 0.5205], ["Cr", "2i", 0.3811, 0.4582, 0.1087], ["P", "2i", 0.097, 0.6047, 0.8371], ["P", "2i", 0.2234, 0.145, 0.7636], ["P", "2i", 0.3994, 0.2377, 0.3694], ["O", "2i", 0.0086, 0.1872, 0.6563], ["O", "2i", 0.078, 0.5537, 0.6582], ["O", "2i", 0.1167, 0.5246, 0.1566], ["O", "2i", 0.1249, 0.8061, 0.9195], ["O", "2i", 0.2042, 0.9424, 0.6981], ["O", "2i", 0.2227, 0.202, 0.9378], ["O", "2i", 0.2497, 0.292, 0.4662], ["O", "2i", 0.287, 0.0347, 0.245], ["O", "2i", 0.3165, 0.5492, 0.922], ["O", "2i", 0.36, 0.739, 0.5014], ["O", "2i", 0.442, 0.3626, 0.2763], ["O", "2i", 0.4545, 0.262, 0.7622]], "relaxed_in": "r²SCAN+U (U = 1 eV on Cr)", "starting_structure": "a calculated one from the Open Quantum Materials Database"}, "values": {"gap_slope_with_pressure_meV_per_GPa": null, "gap_slope_with_log_volume_eV": null, "least_direct_gap_slope_with_log_volume_eV": null, "log_moment_slope_with_log_volume": 0.08, "hydrostatic_bulk_modulus_GPa": 143}, "ground_state": {"method": "r²SCAN+U", "program": "dft", "energy_above_hull_meV_per_atom": 4, "band_gap_eV": 1.03, "magnetic_order": "antiferromagnetic"}, "notes_on_the_results": {"notes": ["With 2% less and more volume (steps of 0.02 in ln V), and the shape and atoms relaxed, in the same magnetic order, the pressure changes by +2.97 and −2.74 GPa, which is a bulk modulus of 143 GPa. Each 1% of volume changes a by 0.24%, b by 0.31% and c by 0.34%, and the angles too.", "The r²SCAN+U gap changes by +10 meV when squeezed and by −56 meV when stretched. Those make no single slope. The squeezed side alone gives a dE/d ln V of −0.51 eV and the stretched side −2.82, and neither counts as a result.", "The least direct gap changes by +11 meV when squeezed and by −53 meV when stretched. Those make no single slope. The squeezed side alone gives a dE/d ln V of −0.54 eV and the stretched side −2.66, and neither counts as a result.", "The integral of the spin density's size, which is 0.41 μB per atom, changes by −0.15% when squeezed and by +0.16% when stretched, so d ln m/d ln V is 0.08.", "The remaining notes are on the crystal's structure and ground state.", "The crystal has moments on Cu, which has no U, and in our tests on such compounds the gap in r²SCAN+U was typically a third of HSE06's."]}, "run_times": {"this_property": ["r²SCAN+U relaxation in a fixed cell, 11 runs (74 atoms, 60 k-points, spin-polarised): from 4.4 min (2 steps) to 8.6 min (7 steps) on 16 vCPUs (AMD EPYC), summing to 77 min.", "r²SCAN+U single point with band energies, 3 runs (74 atoms, 60 k-points, spin-polarised): from 4.6 min (bands at 65 k-points) to 5.8 min (bands at 66 k-points) on 16 vCPUs (AMD EPYC), summing to 16 min.", "Together these used 25 vCPU-hours."]}}